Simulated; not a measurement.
{"formula": "CrV3O9", "space_group": "C2/c", "property": "surface energy and band edges", "of": {"face": "(1 0 0)", "terminations": ["O, with Cr at 0.18 Å beneath it as cut", "O, with V at 0.46 Å beneath it as cut"]}, "method": {"name": "r²SCAN+U (U = 1 eV on Cr and 1 eV on V) on a slab", "program": "dft"}, "notes": ["The cut breaks 5.8 Cr–O (1.95 to 1.97 Å) and 2.9 V–O (1.66 Å) bonds per nm², for the two new faces together.", "The slab's two sides differ, so its energy and stress are their means, and any pair of numbers is in the order of the terminations.", "With a U, the d or f electrons at a face may have several states, and no other was sought.", "The slab is bare and stoichiometric. A learned potential (PET-OMat) chose its cut.", "The remaining notes are on the crystal's structure and ground state.", "In our tests on oxides, the gap in r²SCAN with a U missed measured ones by 0.5 eV on average, and was about as often too wide as too narrow.", "r²SCAN+U can choose the wrong magnetic order, or give one to a crystal that really has none."], "caution": "Some of these results are doubtful; see the notes after them.", "values": {"mean_surface_energy_J_per_m2": null, "ionisation_energy_eV": null, "electron_affinity_eV": null}, "structure": {"cell": {"a": 13.934, "b": 6.939, "c": 9.947, "beta": 125.88}, "sites": [["Cr", "4c", 0.25, 0.25, 0], ["V", "4e", 0, 0.4809, 0.25], ["V", "8f", 0.1233, 0.1024, 0.1819], ["O", "4a", 0, 0, 0], ["O", "8f", 0.0745, 0.3309, 0.1967], ["O", "8f", 0.1003, 0.3832, 0.9093], ["O", "8f", 0.1645, 0.0346, 0.8443], ["O", "8f", 0.2339, 0.1266, 0.1638]], "relaxed_in": "r²SCAN+U (U = 1 eV on Cr and 1 eV on V)", "starting_structure": "a calculated one from the Alexandria database", "slab": {"atoms": 78, "thickness_A": 16.9, "surface_cell": {"a": 6.94, "b": 9.95, "gamma": 90.0}}}, "ground_state": {"method": "r²SCAN+U", "program": "dft", "energy_above_hull_meV_per_atom": 16, "magnetic_order": "antiferromagnetic"}, "notes_on_the_results": {"notes": ["As cut, the slab has an electric field inside, from a polar cut or from charge that passes between its sides, and it wasn't relaxed. Another termination of this face needn't have one. Such a field tilts a slab's levels, and makes its energy depend on its thickness. So its figures are unreliable, and none is given as a value."], "on_the_method": {"known_error": "None applies, since it gives no value."}}, "run_times": {"this_property": ["The learned potential PET-OMat, first guess at the structure, which DFT may not use (26 atoms): 10 s on 4 vCPUs (AMD EPYC).", "The learned potential PET-OMat, screening and relaxations of candidate slabs, 4 runs: from 92 s (at most 96 atoms, 1 face) to 14 min (at most 96 atoms, 12 faces) on 16 vCPUs, summing to 26 min.", "r²SCAN+U single point, 25 runs (spin-polarised): from 19 s (26 atoms, 30 k-points) to 58 min (78 atoms, 48 k-points, cell with vacuum) on 16 vCPUs, summing to 3.9 h.", "r²SCAN+U relaxation in a fixed cell, 10 runs (spin-polarised, cell with vacuum): from 3.4 min (52 atoms, 6 k-points, 13 steps) to 15 min (78 atoms, 25 k-points, 5 steps) on 16 vCPUs (Intel Xeon), summing to 74 min.", "r²SCAN+U single point with band energies, 5 runs (spin-polarised): from 20 s (26 atoms, 3×3×3 k-mesh, bands at 1 k-point) to 19 min (78 atoms, 49 k-points, bands at 20 k-points, cell with vacuum) on 16 vCPUs (Intel Xeon), summing to 57 min.", "HSE06 single point with band energies (26 atoms, 3×3×3 k-mesh, bands at 5 k-points, spin-polarised): 2.5 min on 16 vCPUs (Intel Xeon).", "HSE06 single point, 4 runs (spin-polarised, cell with vacuum): from 3.2 min (52 atoms, 4 k-points) to 13 min (52 atoms, 9 k-points) on 16 vCPUs (Intel Xeon), summing to 30 min.", "Together these used 112 vCPU-hours.", "These runs were for 5 cuts of its faces together."]}}